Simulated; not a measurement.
{"material": "SrZrO₃/Ba₀.₅Pb₀.₅SnO₃ on SrZrO₃(001)", "family": "junctions of perovskite oxides", "design": {"substrate": "SrZrO3", "face": "001", "first": "SrZrO3", "second": "Ba0.5Pb0.5SnO3"}, "junction": "SrZrO₃/Ba₀.₅Pb₀.₅SnO₃ on SrZrO₃(001)", "structure": "perovskite", "substrate": "SrZrO₃", "face": "(001)", "method": {"program": "dft", "version": "0.2.0 for most permittivities and relaxations of superlattices", "settings": "PAW at 520 eV. Each layer is relaxed in r²SCAN as a strained bulk crystal. Its band edges are those of a dielectric-dependent hybrid, which is PBE0 with its share of exact exchange set once to the inverse of the layer's electronic permittivity in r²SCAN. r²SCAN adds the shifts from a finer k-mesh and from spin–orbit coupling. The potentials at the atoms of an r²SCAN superlattice line up the two layers, whose middles are held while the interfaces relax, and the barriers are the mean of its two interfaces'."}, "check_against_measurements": {"summary": "The barrier for holes was compared with five measured junctions (Schafranek et al., 2011; Treske et al., 2015; Baniecki et al., 2017; Kim et al., 2019; Hoffmann et al., 2026), which are too few for a verdict. Two of the five are photoemission values that their authors think 0.3 and 0.4 eV too small, and two more junctions were left out since laboratories disagree. Its mean error was 0.58 eV in a value, more than the measured values' mean size of 0.34 eV, and 0.43 eV in a change between two junctions, which beats predicting no change (0.73 eV) only through one of the five. Two barriers calculated as 1.1 eV were measured as 0.16 and 0.30 eV, and one calculated as −0.54 eV as 0.15 eV. HSE06, which hadn't been chosen beforehand, did better on the same five, with 0.37 eV in a value and 0.16 eV in a change. The barrier for electrons did worse than predicting no change, with a mean error of 1.2 eV on six junctions, whose values were derived from valence offsets and gaps, or from tunnelling fits that their authors call underestimates (Kim et al., 2017 and 2019; Cho et al., 2021). Alloys and the gaps are unchecked.", "properties": {"barrier for holes": {"bar": "missed, with too few cases, an error in a change of 0.43 eV, against a bar of 0.35 and 0.73 for predicting no change, and an error in a value of 0.58 eV, against a bar of 0.17", "least_change_taken_as_resolved": "0.75 eV"}}, "failed": {"barrier for electrons": "an error in a change of 0.83 eV, against a bar of 0.13 and 0.27 for predicting no change"}}, "warnings": "An alloy is one small ordered cell, the interfaces are undoped, and the atoms don't vibrate. Whether a layer could be grown, or would relax its strain, separate or take another structure, is untested. Each bulk layer keeps a centre of inversion, so a ferroelectric is calculated unpolarised. The superlattice's free planes can polarise. In five junctions with a titanate, barring their moves in the plane changed the r²SCAN line-up by up to 0.05 eV. Relaxed in the DFT code's r²SCAN, eleven alloys' lattice constants lay from 0.1% below to 0.8% above the interpolated ones, so an alloy's strains can be out by that much. Two B cations in equal amounts are in rock-salt order, whose gap may be far from a random alloy's. The layers share an AO plane at one interface and a BO₂ plane at the other, and the barriers are the mean of the two. Those planes leave no charge even where the cations' valences differ, so any electron gas is left out.", "definitions": "The barrier for electrons is the second layer's conduction edge less the first's, and that for holes is the first's valence edge less the second's. Of the four methods, the last is the result, and the only one that the check against measurements speaks of. The substrate only sets the lattice in the plane. Strain is positive under tension, against a lattice that in an alloy is interpolated linearly between calculated ones.", "barriers_from_the_first_layer_into_the_second_eV": {"r²SCAN": {"electrons": -2.224, "holes": -0.114}, "HSE06": {"electrons": -2.41, "holes": -0.203}, "dielectric-dependent hybrid": {"electrons": -2.537, "holes": -0.375}, "that hybrid with spin–orbit coupling": {"electrons": -2.542, "holes": -0.366}}, "calculated_alignment": "straddling (type I)", "layers": [{"material": "SrZrO₃", "is_an_ordered_model_of_an_alloy": false, "strains_along_the_cell_vectors_in_the_plane_percent": [0.0, 0.0], "principal_strains_in_the_plane_percent": [0.0, 0.0], "strain_along_the_growth_percent": -0.1, "mean_bonds_A": {"Zr–O": 2.1}, "mean_B_O_B_angles_degrees": {"in the plane": 156.2, "across the plane": 155.5}, "electronic_permittivity_r2scan": 4.25, "share_of_exact_exchange": 0.236, "orbitals_of_the_edges_r2scan": {"valence": {"O 2p": 0.979, "Sr 5s": 0.009}, "conduction": {"O 2p": 0.024, "Zr 4d": 0.976}}, "gap_eV": {"r²SCAN": 4.283, "HSE06": 5.302, "dielectric-dependent hybrid": 5.932, "that hybrid with spin–orbit coupling": 5.925}, "structure_before_relaxing_A": {"symbols": ["O", "O", "O", "O", "O", "O", "O", "O", "O", "O", "O", "O", "Zr", "Zr", "Zr", "Zr", "Sr", "Sr", "Sr", "Sr"], "cell": [[5.812, 0.0, 0.0], [0.0, 5.812, 0.0], [0.0, 0.0, 8.22]], "positions": [[1.3077, 1.5983, -0.205485], [4.2137, 1.3077, 0.205485], [1.5983, 4.5043, -0.205485], [4.5043, 4.2137, 0.205485], [0.290621, 0.0, 2.055], [2.615379, 2.906, 2.055], [1.3077, 1.5983, 4.315485], [4.2137, 1.3077, 3.904515], [1.5983, 4.5043, 4.315485], [4.5043, 4.2137, 3.904515], [-0.290621, 0.0, 6.165], [3.196621, 2.906, 6.165], [0.0, 0.0, 0.0], [2.906, 2.906, 0.0], [0.0, 0.0, 4.11], [2.906, 2.906, 4.11], [2.906, 0.0, 2.055], [0.0, 2.906, 2.055], [2.906, 0.0, 6.165], [0.0, 2.906, 6.165]]}, "structure_after_relaxing_A": {"symbols": ["O", "O", "O", "O", "O", "O", "O", "O", "O", "O", "O", "O", "Zr", "Zr", "Zr", "Zr", "Sr", "Sr", "Sr", "Sr"], "cell": [[5.812, 0.0, 0.0], [0.0, 5.812, 0.0], [0.0, 0.0, 8.211578]], "positions": [[1.249176, 1.657868, 7.889033], [4.155176, 1.248132, 0.322545], [1.656824, 4.563868, 7.889033], [4.562824, 4.154132, 0.322545], [0.433001, 0.10454, 2.052894], [2.472999, 3.01054, 2.052894], [1.249176, 1.657868, 4.428333], [4.155176, 1.248132, 3.783244], [1.656824, 4.563868, 4.428333], [4.562824, 4.154132, 3.783244], [5.378999, -0.10454, 6.158683], [3.339001, 2.80146, 6.158683], [0.0, 0.0, 0.0], [2.906, 2.906, 0.0], [0.0, 0.0, 4.105789], [2.906, 2.906, 4.105789], [2.941757, -0.168638, 2.052894], [-0.035757, 2.737362, 2.052894], [2.870243, 0.168638, 6.158683], [0.035757, 3.074638, 6.158683]]}}, {"material": "Ba₀.₅Pb₀.₅SnO₃", "is_an_ordered_model_of_an_alloy": true, "strains_along_the_cell_vectors_in_the_plane_percent": [0.19, 0.19], "principal_strains_in_the_plane_percent": [0.19, 0.19], "strain_along_the_growth_percent": 0.21, "mean_bonds_A": {"Sn–O": 2.065}, "mean_B_O_B_angles_degrees": {"in the plane": 170.3, "across the plane": 165.7}, "electronic_permittivity_r2scan": 4.88, "share_of_exact_exchange": 0.205, "orbitals_of_the_edges_r2scan": {"valence": {"O 2p": 0.839, "Pb 6s": 0.147, "Pb 6p": 0.005}, "conduction": {"O 2s": 0.172, "O 2p": 0.173, "Sn 5s": 0.613, "Ba 6s": 0.011, "Pb 6s": 0.026}}, "gap_eV": {"r²SCAN": 1.944, "HSE06": 2.688, "dielectric-dependent hybrid": 3.02, "that hybrid with spin–orbit coupling": 3.018}, "structure_before_relaxing_A": {"symbols": ["O", "O", "O", "O", "O", "O", "O", "O", "O", "O", "O", "O", "Sn", "Sn", "Sn", "Sn", "Ba", "Pb", "Ba", "Pb"], "cell": [[5.812, 0.0, 0.0], [0.0, 5.812, 0.0], [0.0, 0.0, 8.193681]], "positions": [[1.3077, 1.5983, -0.204863], [4.2137, 1.3077, 0.204863], [1.5983, 4.5043, -0.204863], [4.5043, 4.2137, 0.204863], [0.29057, 0.0, 2.04842], [2.61543, 2.906, 2.04842], [1.3077, 1.5983, 4.301704], [4.2137, 1.3077, 3.891977], [1.5983, 4.5043, 4.301704], [4.5043, 4.2137, 3.891977], [-0.29057, 0.0, 6.145261], [3.19657, 2.906, 6.145261], [0.0, 0.0, 0.0], [2.906, 2.906, 0.0], [0.0, 0.0, 4.096841], [2.906, 2.906, 4.096841], [2.906, 0.0, 2.04842], [0.0, 2.906, 2.04842], [2.906, 0.0, 6.145261], [0.0, 2.906, 6.145261]]}, "structure_after_relaxing_A": {"symbols": ["O", "O", "O", "O", "O", "O", "O", "O", "O", "O", "O", "O", "Sn", "Sn", "Sn", "Sn", "Ba", "Pb", "Ba", "Pb"], "cell": [[5.812, 0.0, 0.0], [0.0, 5.812, 0.0], [0.0, 0.0, 8.220126]], "positions": [[1.35533, 1.55064, 8.056217], [4.265, 1.359005, 0.003015], [1.547, 4.452995, 8.217112], [4.45667, 4.26136, 0.163909], [0.115979, 0.230141, 2.055032], [2.672812, 2.79355, 2.055032], [1.35533, 1.55064, 4.273972], [4.265, 1.359005, 4.107048], [1.547, 4.452995, 4.113078], [4.45667, 4.26136, 3.946154], [5.696021, -0.230141, 6.165095], [3.139188, 3.01845, 6.165095], [0.0, -0.0, -0.0], [2.906, 2.906, -0.0], [0.0, -0.0, 4.110063], [2.906, 2.906, 4.110063], [2.936604, -0.031384, 2.055032], [0.134024, 2.769162, 2.055032], [2.875396, 0.031384, 6.165095], [-0.134024, 3.042838, 6.165095]]}}], "superlattice": {"thicknesses_A": {"Ba₀.₅Pb₀.₅SnO₃": 22.6, "SrZrO₃": 26.7}, "atoms_held": [1, 3, 6, 8, 11, 14, 17, 20, 23, 26, 29, 31, 34, 36, 39, 42, 45, 48, 51, 53, 56, 59, 63, 66, 70, 73, 76, 79, 82, 85, 89, 92, 95, 98, 102, 105, 108, 111, 115, 118], "structure_before_relaxing_A": {"symbols": ["O", "O", "O", "O", "O", "O", "O", "O", "O", "O", "O", "O", "O", "O", "O", "O", "O", "O", "O", "O", "O", "O", "O", "O", "O", "O", "O", "O", "O", "O", "O", "O", "O", "Sn", "Sn", "Sn", "Sn", "Sn", "Sn", "Sn", "Sn", "Sn", "Sn", "Sn", "Ba", "Ba", "Ba", "Pb", "Pb", "Pb", "Ba", "Ba", "Pb", "Pb", "Pb", "O", "O", "O", "O", "O", "O", "O", "O", "O", "O", "O", "O", "O", "O", "O", "O", "O", "O", "O", "O", "O", "O", "O", "O", "O", "O", "O", "O", "O", "O", "O", "O", "O", "O", "O", "O", "O", "O", "O", "Zr", "Zr", "Zr", "Zr", "Zr", "Zr", "Zr", "Zr", "Zr", "Zr", "Zr", "Zr", "Zr", "Sr", "Sr", "Sr", "Sr", "Sr", "Sr", "Sr", "Sr", "Sr", "Sr", "Sr", "Sr", "Sr"], "cell": [[5.812, 0.0, 0.0], [0.0, 5.812, 0.0], [0.0, 0.0, 49.292975]], "positions": [[1.35533, 1.55064, 49.129066], [1.35533, 1.55064, 8.056217], [1.35533, 1.55064, 16.276343], [4.265, 1.359005, 8.223141], [4.265, 1.359005, 16.443267], [1.547, 4.452995, 49.289961], [1.547, 4.452995, 8.217112], [1.547, 4.452995, 16.437238], [4.45667, 4.26136, 8.384035], [4.45667, 4.26136, 16.604161], [0.115979, 0.230141, 2.055032], [0.115979, 0.230141, 10.275158], [0.115979, 0.230141, 18.495284], [2.672812, 2.79355, 2.055032], [2.672812, 2.79355, 10.275158], [2.672812, 2.79355, 18.495284], [1.35533, 1.55064, 4.273972], [1.35533, 1.55064, 12.494098], [1.35533, 1.55064, 20.714224], [4.265, 1.359005, 4.107048], [4.265, 1.359005, 12.327174], [4.265, 1.359005, 20.5473], [1.547, 4.452995, 4.113078], [1.547, 4.452995, 12.333204], [1.547, 4.452995, 20.55333], [4.45667, 4.26136, 3.946154], [4.45667, 4.26136, 12.16628], [4.45667, 4.26136, 20.386406], [5.696021, 5.581859, 6.165095], [5.696021, 5.581859, 14.385221], [3.139188, 3.01845, 6.165095], [3.139188, 3.01845, 14.385221], [3.139188, 3.01845, 22.605347], [0.0, 0.0, -0.0], [0.0, 0.0, 8.220126], [0.0, 0.0, 16.440252], [2.906, 2.906, 8.220126], [2.906, 2.906, 16.440252], [0.0, 0.0, 4.110063], [0.0, 0.0, 12.330189], [0.0, 0.0, 20.550315], [2.906, 2.906, 4.110063], [2.906, 2.906, 12.330189], [2.906, 2.906, 20.550315], [2.936604, 5.780616, 2.055032], [2.936604, 5.780616, 10.275158], [2.936604, 5.780616, 18.495284], [0.134024, 2.769162, 2.055032], [0.134024, 2.769162, 10.275158], [0.134024, 2.769162, 18.495284], [2.875396, 0.031384, 6.165095], [2.875396, 0.031384, 14.385221], [5.677976, 3.042838, 6.165095], [5.677976, 3.042838, 14.385221], [5.677976, 3.042838, 22.605347], [1.249176, 1.657868, 24.335696], [1.249176, 1.657868, 32.547274], [1.249176, 1.657868, 40.758852], [4.155176, 1.248132, 24.980786], [4.155176, 1.248132, 33.192364], [4.155176, 1.248132, 41.403942], [4.155176, 1.248132, 0.322545], [1.656824, 4.563868, 24.335696], [1.656824, 4.563868, 32.547274], [1.656824, 4.563868, 40.758852], [4.562824, 4.154132, 24.980786], [4.562824, 4.154132, 33.192364], [4.562824, 4.154132, 41.403942], [4.562824, 4.154132, 0.322545], [0.433001, 0.10454, 26.711135], [0.433001, 0.10454, 34.922713], [0.433001, 0.10454, 43.134291], [2.472999, 3.01054, 26.711135], [2.472999, 3.01054, 34.922713], [2.472999, 3.01054, 43.134291], [1.249176, 1.657868, 29.086574], [1.249176, 1.657868, 37.298152], [1.249176, 1.657868, 45.50973], [4.155176, 1.248132, 28.441485], [4.155176, 1.248132, 36.653063], [4.155176, 1.248132, 44.864641], [1.656824, 4.563868, 29.086574], [1.656824, 4.563868, 37.298152], [1.656824, 4.563868, 45.50973], [4.562824, 4.154132, 28.441485], [4.562824, 4.154132, 36.653063], [4.562824, 4.154132, 44.864641], [5.378999, 5.70746, 22.605346], [5.378999, 5.70746, 30.816924], [5.378999, 5.70746, 39.028502], [5.378999, 5.70746, 47.24008], [3.339001, 2.80146, 30.816924], [3.339001, 2.80146, 39.028502], [3.339001, 2.80146, 47.24008], [0.0, 0.0, 24.658241], [0.0, 0.0, 32.869819], [0.0, 0.0, 41.081397], [2.906, 2.906, 24.658241], [2.906, 2.906, 32.869819], [2.906, 2.906, 41.081397], [2.906, 2.906, 0.0], [0.0, 0.0, 28.76403], [0.0, 0.0, 36.975608], [0.0, 0.0, 45.187186], [2.906, 2.906, 28.76403], [2.906, 2.906, 36.975608], [2.906, 2.906, 45.187186], [2.941757, 5.643362, 26.711135], [2.941757, 5.643362, 34.922713], [2.941757, 5.643362, 43.134291], [5.776243, 2.737362, 26.711135], [5.776243, 2.737362, 34.922713], [5.776243, 2.737362, 43.134291], [2.870243, 0.168638, 22.605346], [2.870243, 0.168638, 30.816924], [2.870243, 0.168638, 39.028502], [2.870243, 0.168638, 47.24008], [0.035757, 3.074638, 30.816924], [0.035757, 3.074638, 39.028502], [0.035757, 3.074638, 47.24008]]}, "structure_after_relaxing_A": {"symbols": ["O", "O", "O", "O", "O", "O", "O", "O", "O", "O", "O", "O", "O", "O", "O", "O", "O", "O", "O", "O", "O", "O", "O", "O", "O", "O", "O", "O", "O", "O", "O", "O", "O", "Sn", "Sn", "Sn", "Sn", "Sn", "Sn", "Sn", "Sn", "Sn", "Sn", "Sn", "Ba", "Ba", "Ba", "Pb", "Pb", "Pb", "Ba", "Ba", "Pb", "Pb", "Pb", "O", "O", "O", "O", "O", "O", "O", "O", "O", "O", "O", "O", "O", "O", "O", "O", "O", "O", "O", "O", "O", "O", "O", "O", "O", "O", "O", "O", "O", "O", "O", "O", "O", "O", "O", "O", "O", "O", "O", "Zr", "Zr", "Zr", "Zr", "Zr", "Zr", "Zr", "Zr", "Zr", "Zr", "Zr", "Zr", "Zr", "Sr", "Sr", "Sr", "Sr", "Sr", "Sr", "Sr", "Sr", "Sr", "Sr", "Sr", "Sr", "Sr"], "cell": [[5.812, 0.0, 0.0], [0.0, 5.812, 0.0], [0.0, 0.0, 49.292975]], "positions": [[1.343436, 1.545682, 49.005236], [1.35533, 1.55064, 8.056217], [1.37778, 1.521082, 16.245637], [4.265, 1.359005, 8.223141], [4.306326, 1.406516, 16.525378], [1.574223, 4.499346, 49.055359], [1.547, 4.452995, 8.217112], [1.529668, 4.440732, 16.370922], [4.45667, 4.26136, 8.384035], [4.429816, 4.281712, 16.614569], [0.197137, 0.204035, 2.056767], [0.115979, 0.230141, 10.275158], [0.200252, 0.189561, 18.495072], [2.642747, 2.834657, 2.081599], [2.672812, 2.79355, 10.275158], [2.611913, 2.84567, 18.503277], [1.349846, 1.543176, 4.317788], [1.35533, 1.55064, 12.494098], [1.419434, 1.502712, 20.812483], [4.282692, 1.371847, 4.03851], [4.265, 1.359005, 12.327174], [4.350696, 1.447085, 20.347086], [1.543601, 4.451196, 4.177758], [1.547, 4.452995, 12.333204], [1.57392, 4.482256, 20.759503], [4.459888, 4.253678, 3.93105], [4.45667, 4.26136, 12.16628], [4.402331, 4.336227, 20.308154], [5.668384, 5.591673, 6.168552], [5.696021, 5.581859, 14.385221], [3.155956, 3.002569, 6.164758], [3.139188, 3.01845, 14.385221], [3.205331, 2.852319, 22.573466], [-0.002796, -0.000729, -0.031101], [0.0, 0.0, 8.220126], [0.006449, -0.010621, 16.442536], [2.906, 2.906, 8.220126], [2.876732, 2.911947, 16.448424], [0.007556, -0.010155, 4.109561], [0.0, 0.0, 12.330189], [-0.001813, -0.031504, 20.552965], [2.885543, 2.903328, 4.114532], [2.906, 2.906, 12.330189], [2.92656, 2.926018, 20.550911], [2.93484, 5.77062, 2.049029], [2.936604, 5.780616, 10.275158], [2.918567, 5.786797, 18.496875], [0.035693, 2.739761, 2.133343], [0.134024, 2.769162, 10.275158], [-0.014197, 2.72102, 18.466083], [2.880031, 0.033065, 6.166443], [2.875396, 0.031384, 14.385221], [5.688606, 3.043053, 6.178194], [5.677976, 3.042838, 14.385221], [5.845738, 2.711647, 22.521879], [1.215432, 1.70627, 24.398489], [1.249176, 1.657868, 32.547274], [1.248256, 1.656733, 40.753279], [4.15628, 1.257465, 24.922484], [4.155176, 1.248132, 33.192364], [4.151857, 1.244784, 41.401292], [4.260897, 1.330531, 0.099393], [1.744318, 4.657765, 24.414038], [1.656824, 4.563868, 32.547274], [1.656479, 4.563872, 40.76226], [4.560475, 4.175241, 24.980652], [4.562824, 4.154132, 33.192364], [4.564036, 4.151344, 41.404245], [4.502431, 4.245034, 0.232397], [0.413823, 0.114145, 26.697301], [0.433001, 0.10454, 34.922713], [0.421908, 0.117368, 43.135474], [2.488809, 2.997187, 26.699461], [2.472999, 3.01054, 34.922713], [2.475522, 2.998358, 43.128223], [1.250043, 1.655112, 29.076053], [1.249176, 1.657868, 37.298152], [1.221167, 1.68444, 45.502323], [4.154461, 1.242654, 28.440922], [4.155176, 1.248132, 36.653063], [4.13577, 1.231548, 44.912145], [1.66051, 4.564006, 29.071708], [1.656824, 4.563868, 37.298152], [1.690703, 4.598579, 45.454655], [4.570839, 4.1457, 28.435835], [4.562824, 4.154132, 36.653063], [4.573373, 4.14212, 44.871265], [5.480752, 5.934575, 22.570099], [5.382127, 5.706384, 30.81248], [5.378999, 5.70746, 39.028502], [5.445233, 5.68303, 47.239949], [3.336336, 2.802002, 30.812957], [3.339001, 2.80146, 39.028502], [3.26974, 2.882799, 47.233448], [0.021388, -0.053427, 24.658027], [0.0, 0.0, 32.869819], [-0.00175, -9.4e-05, 41.081529], [2.904796, 2.902862, 24.65132], [2.906, 2.906, 32.869819], [2.906383, 2.904191, 41.078473], [2.931311, 2.913782, -0.022047], [-0.002239, -0.004698, 28.760579], [0.0, 0.0, 36.975608], [0.008648, -0.012994, 45.188019], [2.909998, 2.904883, 28.757032], [2.906, 2.906, 36.975608], [2.891487, 2.901009, 45.176412], [2.941561, 5.647839, 26.685122], [2.941757, 5.643362, 34.922713], [2.939249, 5.639629, 43.143621], [5.78014, 2.713467, 26.690875], [5.776243, 2.737362, 34.922713], [5.775773, 2.732313, 43.140465], [2.90852, 0.074687, 22.54949], [2.86925, 0.168057, 30.810252], [2.870243, 0.168638, 39.028502], [2.889299, 0.122411, 47.247479], [0.036683, 3.070351, 30.810349], [0.035757, 3.074638, 39.028502], [0.006881, 3.021258, 47.293623]]}}, "run_times": ["r²SCAN relaxation of a strained layer in the DFT code, 4 runs (20 atoms): 45 to 102 s each on 16 vCPUs (AMD EPYC, Intel Xeon).", "r²SCAN bands and permittivity of a strained layer in the DFT code, 2 runs (20 atoms): 98 to 173 s each on 16 vCPUs (Intel Xeon).", "r²SCAN, HSE06, dielectric-dependent hybrid and spin–orbit levels of a strained layer in the DFT code, 2 runs (20 atoms): 235 to 269 s each on 16 vCPUs (Intel Xeon).", "r²SCAN relaxation of the superlattice (120 atoms): 383 s on 16 vCPUs (AMD EPYC)."]}